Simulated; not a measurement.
{"formula": "RbMgUCl6", "space_group": "P-31c", "property": "effective masses", "method": {"name": "r²SCAN+U without spin–orbit coupling or phonons, as the bare bands' conductivity masses, averaged over each edge's carriers at 300 K", "program": "The DFT code and BoltzTraP2 26.3.1"}, "notes": ["A carrier's mass is the harmonic mean over directions.", "The distance to the next band is the least at one k-point, among the states within 0.1 eV of the edge.", "A density-of-states mass is that of one band with both spins which would hold as many carriers.", "The moments are held in their order, which a real crystal may have lost at 300 K. Another order, even of nearly the same energy, can halve or double a heavy mass.", "Values are capped at 50 mₑ. A heavier mass is only rough, and the interpolation's noise can make it far too light.", "These masses can depend strongly on the U, and with the same U two codes differed by a quarter in one of our tests. Real carriers in such a crystal may hop as small polarons, which are left out.", "In reality an actinide's 5f bands are much changed by spin–orbit coupling and by correlation, which are left out, so the figures for any edge that is made of them are only a rough guide.", "Coordinates of k are in the reciprocal axes of the conventional cell.", "The remaining notes are on the crystal's structure and ground state.", "The ground state's moments on uranium are the spins alone, without the orbital moments that spin–orbit coupling brings. The real moments on uranium, and their order, may be quite different, or they may vanish.", "In our tests on UO₂, CeO₂ and CeF₃, the gap in r²SCAN+U was about 1 to 3 eV too narrow (against the measured gaps in Chen and Kaltsoyannis, J. Phys. Chem. C 126, 11426, 2022; Lukens et al., Chemical Science, 2023; and Itoh et al., Journal of Luminescence, 2009).", "With spin–orbit coupling a gap in r²SCAN+U is usually too narrow, so it needn't be nearer the real one than the gap without.", "r²SCAN+U can choose the wrong magnetic order, or give one to a crystal that really has none."], "caution": "Some of these results are doubtful; see the notes after them.", "values": {"electron_mass_mₑ": 11, "electron_masses_by_direction_mₑ": {"in the ab plane": 7.6, "along c": "over 50"}, "electron_density_of_states_mass_mₑ": 9.8, "effective_density_of_conduction_states_at_300_K_per_cm3": 7.7e+20, "conduction_bottom_at": "near k = (0.67, −0.33, 0.11)", "distance_to_the_next_conduction_band_of_its_spin_eV": 0.0, "distance_to_the_conduction_bottom_of_the_other_spin_eV": 0.33, "hole_mass_mₑ": "over 50", "hole_masses_by_direction_mₑ": {"in the ab plane": "over 50", "along c": "over 50"}, "hole_density_of_states_mass_mₑ": 41, "effective_density_of_valence_states_at_300_K_per_cm3": 6.5e+21, "valence_top_at": "M", "distance_to_the_next_valence_band_of_its_spin_eV": 0.0, "distance_to_the_valence_top_of_the_other_spin_eV": "over 3"}, "structure": {"cell": {"a": 6.939, "c": 14.219}, "sites": [["Rb", "2b", 0, 0, 0], ["Mg", "2c", "1/3", "2/3", 0.25], ["U", "2d", "2/3", "1/3", 0.25], ["Cl", "12i", 0.0275, 0.3843, 0.1458]], "relaxed_in": "r²SCAN+U (U = 1 eV on uranium)", "starting_structure": "a calculated one from the Alexandria database"}, "ground_state": {"method": "r²SCAN+U", "program": "dft", "energy_above_hull_meV_per_atom": 41, "magnetic_order": "ferromagnetic", "kind_of_order_is_decided_in_this_method": false}, "notes_on_the_results": {"notes": ["Electrons, whose edge lies at a point near k = (0.67, −0.33, 0.11): 7.60 mₑ in the ab plane and 520 along c, with a harmonic mean of 11.3. Their density-of-states mass, that of one band with both spins which would hold as many carriers as all their valleys do, is 9.82 mₑ. Two bands of one spin meet at the edge, to within 5 meV. The other spin's edge lies about 0.33 eV higher.", "The valence band comes within 0.02 eV of its top at a point near k = (0.67, −0.33, 0.11) too.", "Holes, whose edge lies at M: 970 mₑ in the ab plane and 2700 along c, with a harmonic mean of 1200. Their band comes within 0.02 eV of that edge at a point near k = (0.67, −0.33, 0.11), where the gap counts as direct. Their density-of-states mass, that of one band with both spins which would hold as many carriers as all their valleys do, is 40.6 mₑ. Two bands of one spin meet at the edge, to within 5 meV. The other spin's edge lies about 3.27 eV lower.", "HSE06 puts the conduction bottom at Γ, so the electrons' masses may differ from these.", "HSE06 puts the valence top at Γ, so the holes' masses may differ from these.", "The remaining notes are on the crystal's structure and ground state.", "The magnetic order is undecided, since the lowest states are too close to rank with confidence."], "on_the_method": {"known_error": "We have no test on magnets or on bands as narrow as its electrons' and holes', whose masses depend strongly on the functional and the U, and whose real carriers often hop as small polarons."}}, "run_times": {"this_property": ["r²SCAN+U single point with band energies, 5 runs (18 atoms, 75 k-points, spin-polarised): from 47 s (bands at 2 k-points) to 3.7 min (bands at 320 k-points) on 16 vCPUs (Intel Xeon), summing to 11 min.", "BoltzTraP2, band interpolation and Boltzmann transport (18 atoms, 17 bands, 71 irreducible k-points): 5 s on 4 vCPUs (AMD EPYC).", "Together these used 2.8 vCPU-hours."]}}